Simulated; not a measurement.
{"formula": "NbCo2", "space_group": "P6_3/mmc", "property": "electric field gradients and quadrupole couplings", "method": {"name": "r²SCAN", "program": "dft", "known_error": "In our tests on 74 crystals, none a known magnet or with a U, 83 quadrupole couplings lay typically 10% from the measured ones, but small ones can be far off, and in four salts with nearly degenerate d orbitals Fe's Mössbauer splittings were mostly 1.6 to 3 times too large."}, "notes": ["The gradients are for atoms at rest. Vzz is the tensor's principal value of largest size. A coupling is the size of eQVzz/h, for the isotope's tabulated quadrupole moment Q (Stone, IAEA, INDC(NDS)-0833, 2021). A site's number counts its element's sites in the structure's order.", "The gradients are those of the magnetic state, whose order, uneven filling of the orbitals or slight distortion can give a site a gradient or an asymmetry that the structure's symmetry forbids. Where it makes a site's atoms differ, the largest is given. An NQR line leaves out the hyperfine field of that order, which would split it.", "The remaining notes are on the crystal's structure and ground state.", "r²SCAN puts the magnetic metals Cr, Fe and Co too low in energy beside many of their compounds, so one that has been made can seem unstable, most of all where that element is among its competing phases.", "r²SCAN can give a metal moments that are too large, or that the real one lacks, and can choose the wrong order."], "caution": "Some of these results are doubtful; see the notes after them.", "structure": {"cell": {"a": 4.792, "c": 7.901}, "sites": [["Nb", "4f", "1/3", "2/3", 0.0598], ["Co", "2a", 0, 0, 0], ["Co", "6h", 0.8309, 0.6618, 0.25]], "relaxed_in": "r²SCAN", "starting_structure": "a calculated one from the Materials Project"}, "values": {"sites": {"Nb": {"Vzz_1e21_V_per_m2": -0.42, "asymmetry": 0.0, "Vzz_axis": "along c (towards a neighbouring Nb)", "isotope": "93Nb", "quadrupole_coupling_size_MHz": 3.22, "highest_NQR_line_MHz": 0.536}, "Co1": {"Vzz_1e21_V_per_m2": -3.64, "asymmetry": 0.0, "isotope": "59Co", "quadrupole_coupling_size_MHz": 37.0, "highest_NQR_line_MHz": 7.92}, "Co2": {"Vzz_1e21_V_per_m2": -1.82, "asymmetry": 0.81, "isotope": "59Co", "quadrupole_coupling_size_MHz": 18.5, "highest_NQR_line_MHz": 3.69}}}, "ground_state": {"method": "r²SCAN", "program": "dft", "energy_above_hull_meV_per_atom": 17, "magnetic_order": "ferromagnetic"}, "notes_on_the_results": {"notes": ["By Löwdin's projections, Nb's d orbitals hold 4.48 electrons, and dxy + dx²−y² − (dxz + dyz)/2 − dz² is +0.02, with z along the axis of Vzz. These counts move charge from anions to cations, so they compare only between sites with like neighbours, and to about 0.03 electron. A positive imbalance makes Vzz more positive, but uneven p orbitals, which aren't counted, often outweigh it.", "At Co1 and Co2, a coarser mesh of k-points may change the gradient by up to a quarter, or by 0.04 × 10²¹ V/m² where it is small.", "Where the asymmetry is near 1, Vzz's sign and axis say little."]}, "run_times": {"this_property": ["r²SCAN single point with electric field gradients, 2 runs (12 atoms, spin-polarised): 22 s (847 k-points) and 58 s (1,352 k-points) on 16 vCPUs.", "r²SCAN single point (12 atoms, 847 k-points, spin-polarised): 40 s on 16 vCPUs (AMD EPYC).", "Together these used 32 vCPU-minutes."]}}